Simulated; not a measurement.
{"fragment": "Rh(acac)", "formula": "RhC5H7O2", "covered_by": "I*, 4 in the cell, or 2.5 a nm²", "abbreviations": {"acac": "acetylacetonate, C5H7O2"}, "face": "Rh(111)", "about": "Part of a network of reactions for the thermal atomic layer deposition of Rh on itself. The slab was cut from the crystal at rev-vdW-DF2's lattice (a = 3.811 Å), and is 6.6 Å thick, with its lowest 50% of atoms held. In rev-vdW-DF2's tests of this slab with Cl, CO and an adatom, a finer k-mesh than the energies' moved an energy of adsorption by up to 0.01 eV (0.6%), a wider cell (where the site was the same) by 0.04 eV (2.1%), and more held layers by 0.06 eV (3.0%), where the percentages are of those energies' mean size. The clean slab has no moment in rev-vdW-DF2, but r²SCAN+rVV10 has a magnetic state that is 3 meV an atom lower, which isn't used.", "method": "Plane-wave PAW DFT in our DFT code. rev-vdW-DF2 made the structures and vibrations, from starts that learned potentials proposed, and r²SCAN+rVV10, optB88-vdW and RPBE are single points on those structures. optB88-vdW is close kin to rev-vdW-DF2, so their agreement shows little. RPBE has no dispersion, so it binds large fragments too weakly, to the slab and to each other. A star marks what is adsorbed. Energies are electronic, with no zero-point energy unless they say so. PET-MAD ran with D3 dispersion. The slab is Rh100, with its lowest 50 atoms held, in a cell of 1.57 nm² by 25 Å, with a dipole correction. Its k-mesh is 2×2 shifted for structures and 3×3 for energies, which are extrapolated from a Gaussian smearing of 0.2 eV. Each energy had a search for lower electronic states. rev-vdW-DF2's also tested for a magnet, and the other methods have spin only where it found one. In a bond or a structure the slab's atoms are marked (s) and the layer's (l), and z is from the slab's highest atom under the layer alone. Atoms count as bonded within 1.22 times the sum of their covalent radii plus 0.1 Å, and hollows of different stacking aren't told apart. Wavenumbers are with the slab held still, so by the reduced mass the stretch of a bond to one of its atoms is too low, by up to about half where that atom is much the lighter. The layer is held still too, so the stretch of a heavy atom's bond to one of its light atoms can be several times too low. The layer's copies are spectators, and whatever the equation names is added to them. Every structure has that same count, which stay whole on the slab but are arranged anew, and its energy is taken against the layer alone, as its own search arranged it, which needn't be the lowest way. What is added can squeeze the spectators into the rest of a small cell, which can cost more than on a wide face at this coverage. Only a metal atom that is added, bare or in a complex, may bond to spectators, and not if one of its ligands is their like. Any other bond to one counts as another species, and so as another step. Whether such a layer would form, or last at a process's temperature, isn't tested here.", "the_layer_alone_in_rev-vdW-DF2": {"copies_by_their_bonds": {"I to 3 Rh": 4}}, "known_errors": ["Against 9 binding energies of H, O and small molecules on Ru, Rh and Ir, derived from measurements, the mean absolute error was 0.33 eV (29% of the mean size) in rev-vdW-DF2, 0.49 (43%) in r²SCAN+rVV10, 0.33 (29%) in optB88-vdW and 0.29 (25%) in RPBE. In rev-vdW-DF2, all of them were too strong. RPBE's error is mostly that of NH₃ and two alkanes, which it binds too weakly or not at all. In rev-vdW-DF2, 7 differences between them of over 0.2 eV (0.61 on average) were 25% off, and 100% had the right sign. So rev-vdW-DF2 missed our pass mark (0.2 eV and 25%, with differences under 50% off and 85% right in sign). Trends between faces are barely tested. No measured case had a halogen, a precursor or a large ligand, or was on Mo or a compound.", "In all 26 whole reactions that were checked against tabulated enthalpies (of metal halides, carbonyls and RuO₄), all four methods put the way from the gaseous precursor to the film too far uphill, by a mean 1.6 to 1.9 eV a molecule (47% to 57% of the mean size). Their spread doesn't show this error, and how it's shared among the steps is unknown.", "That check is of clean faces. Among spectators only two values were checked, water's binding among O on Ru and CO's barrier to burning among O on Rh (with 0.44 of a layer, against the measured 0.5), and the mean absolute error was 0.18 eV (20% of the mean size) in rev-vdW-DF2, 0.33 (37%) in r²SCAN+rVV10, 0.18 (21%) in optB88-vdW and 0.27 (30%) in RPBE. These are too few for a pass.", "A lower arrangement may exist. A fragment that is no step's reactant has seldom had such a start.", "Of 161 random states and tops on covered faces, a search twice as long from another seed found one lower by over 0.1 eV for 29 (18%), by 1.12 eV at most, and only a higher one for 25. It found one for 1 of the 2 that had none.", "In 14 random cases with no spin in the narrower cells, VASP's r²SCAN+rVV10 gave the saddles' heights over their two ends within 0.008 eV of this program's on average (1.0% of their mean size), and 0.04 eV at worst."], "search": "The learned potential PET-MAD relaxed 73 starts, and then 32 changes to the lowest. Another learned potential relaxed the lowest again. DFT relaxed 4 of the proposed structures.", "reaction": "Rh(solid) + 5 CH4(g) + 2 H2O(g) → Rh(acac)* + 8.5 H2(g)", "its_energy_eV": {"covered": {"rev-vdW-DF2": 5.34, "r²SCAN+rVV10": 5.71, "optB88-vdW": 5.04, "RPBE": 7.8, "range": "2.76 eV, 46% of their mean size (0.67 eV without RPBE)", "signs": "agree"}, "clean": {"rev-vdW-DF2": 5.53, "r²SCAN+rVV10": 5.96, "optB88-vdW": 5.25, "RPBE": 7.61}}, "rise_from_the_clean_face_eV": {"rev-vdW-DF2": -0.19, "r²SCAN+rVV10": -0.25, "optB88-vdW": -0.21, "RPBE": 0.19, "range": "0.44 eV, 210% of their mean size (0.06 eV without RPBE)", "signs": "differ, but only by RPBE's"}, "in_rev-vdW-DF2": {"bonded": "Rh to 3 Rh; C to 1 Rh (×2); O to 1 Rh; Rh to a spectator's I", "bonded_on_the_clean_face": "Rh to 3 Rh; C to 1 Rh", "bonds_to_the_slab_Å": {"Rh1–Rh(s)": [2.48, 2.54, 2.89], "C8–Rh(s)": [2.21], "C10–Rh(s)": [2.23], "O15–Rh(s)": [2.18]}, "own_bonds_Å": {"C2–C6": 1.51, "Rh1–O7": 2.11, "C6–O7": 1.26, "C6–C8": 1.46, "C8–C10": 1.44, "C10–C11": 1.51, "Rh1–O15": 2.08, "C10–O15": 1.36}, "bader_charge_e": -0.17, "bader_charges_e": {"Rh1": 0.44, "C2": 0.0, "C6": 0.81, "O7": -1.08, "C8": -0.1, "C10": 0.51, "C11": 0.02, "O15": -0.99}, "work_function_eV": {"the_layer_alone": 4.67, "with_it": 4.36}, "wavenumbers_cm-1": "66 74 99 106 127 156 159 170 199 221 234 248 254 306 387 413 480 545 578 644 802 836 887 967 985 989 999 1115 1176 1246 1334 1340 1376 1397 1404 1416 1420 1479 2890 2926 2939 2996 3020 3026 3033", "to_the_nearest_spectators_Å": ["Rh1–I(l) 2.69", "H14–I(l) 3.43", "Rh1–I(l) 4.55"], "structure_Å": "Rh1 0.00 0.00 2.02; C2 4.13 -0.03 3.36; H3 4.18 0.12 4.46; H4 4.97 0.51 2.90; H5 4.22 -1.10 3.16; C6 2.80 0.47 2.87; O7 1.80 -0.27 3.08; C8 2.73 1.85 2.38; H9 3.60 2.43 2.68; C10 1.52 2.62 2.25; C11 1.45 3.98 2.89; H12 1.15 3.85 3.95; H13 2.42 4.50 2.86; H14 0.68 4.61 2.41; O15 0.29 2.06 2.10; Rh(s) -0.08 -2.09 0.03; Rh(s) -1.49 0.21 -0.03; Rh(s) 1.24 0.17 -0.13; Rh(s) 2.54 2.49 0.26; Rh(s) -0.15 2.53 0.02; I(l) -1.43 -2.25 2.34; I(l) 1.19 8.00 2.18; I(l) -4.20 1.75 2.16"}, "notes": ["Some of the clean face's values are from a cell of another width."], "run_times": ["a search for a fragment's layers with the learned potential PET-MAD (120 atoms): 3,803 s on 16 vCPUs (Intel Xeon).", "anneals by molecular dynamics, and relaxations with a learned potential, and not DFT (104 atoms): 115 s on one shared H100.", "relaxations with a learned potential, and not DFT, 2 runs (104 to 119 atoms): 1 to 2 s each on one shared H100.", "rev-vdW-DF2 relaxation of a slab in our DFT code, 8 runs (104 to 119 atoms): 93 to 906 s each on 16 vCPUs (AMD EPYC, Intel Xeon).", "rev-vdW-DF2 single point on a slab in our DFT code, with a search for lower electronic states, 4 runs (104 to 119 atoms): 63 to 2,181 s each on 16 vCPUs (AMD EPYC, Intel Xeon).", "a search for a fragment's poses with the learned potential PET-MAD (115 atoms): 965 s on 16 vCPUs (AMD EPYC).", "a search for a fragment's poses among spectators with the learned potential PET-MAD (119 atoms): 738 s on 16 vCPUs (Intel Xeon).", "r²SCAN+rVV10 single point on a slab in our DFT code, with a search for lower electronic states, 2 runs (104 to 119 atoms): 342 to 426 s each on 16 vCPUs (AMD EPYC).", "optB88-vdW single point on a slab in our DFT code, with a search for lower electronic states, 2 runs (104 to 119 atoms): 103 to 487 s each on 16 vCPUs (AMD EPYC, Intel Xeon).", "RPBE single point on a slab in our DFT code, with a search for lower electronic states, 2 runs (104 to 119 atoms): 90 to 213 s each on 16 vCPUs (AMD EPYC, Intel Xeon).", "rev-vdW-DF2 force constants of an adsorbate by finite differences in our DFT code, 3 runs (119 atoms): 1,174 to 1,523 s each on 16 vCPUs (AMD EPYC)."]}